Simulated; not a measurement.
{"formula": "CsTmS2", "space_group": "R-3m", "property": "Seebeck coefficient against doping and temperature", "of": {"carriers": "electrons"}, "method": {"name": "Boltzmann equation at a constant relaxation time, on HSE06's bands without spin–orbit coupling, as our own script fitted them to its levels and r²SCAN's", "program": "Our DFT code and BoltzTraP2 26.3.1", "known_error": "In our only tests with gaps over 1 eV in r²SCAN, on three oxides and TiCoSb, whose gaps reach 2.2 eV, it fell short of all 14 measured coefficients, typically by a third. Those tests were with spin–orbit coupling."}, "notes": ["BoltzTraP2 interpolated the bands from 272 k-points that symmetry leaves distinct, and misses further points near the edges by about 2 meV.", "Each mass is that of one parabolic band with as many electrons and the same conductivity or Seebeck coefficient.", "The values without an axis are for grains of all orientations side by side.", "While one sign of carrier conducts, the coefficient depends on how the relaxation time changes with energy, and not on its length. The second set of values has scattering in proportion to the density of states, which in doped crystals missed measurements by more, nearly always falling short, and sometimes had the wrong sign.", "The highest power factor is sought among the dopings of 10¹⁷ to 10²¹ per cm³ that give the coefficient the carriers' own sign, and leave the Fermi level within 0.5 eV of the gap.", "Doping only moves the Fermi level in the static crystal's bands, which is crude at 10²¹ per cm³. Phonon drag and polarons are left out, and whether the crystal can be so doped or so heated isn't calculated.", "The remaining notes are on the crystal's structure and ground state.", "Tm is calculated as trivalent, with its 4f electrons held in the core, so their moment and levels are left out. Its PAW file is pslibrary's, regenerated with an added f projector that was set by agreement with VASP.", "Tm's empty 4f level may really lie below the conduction band, and narrow the gap.", "The gap in r²SCAN+rVV10 is usually too narrow, unless a real 4f level lies inside it."], "caution": "Some of these results are doubtful; see the notes after them.", "structure": {"cell": {"a": 3.995, "c": 23.999}, "sites": [["Cs", "3a", 0, 0, 0], ["Tm", "3b", 0, 0, 0.5], ["S", "6c", 0, 0, 0.2269]], "relaxed_in": "r²SCAN+rVV10", "starting_structure": "a calculated one from the Materials Project"}, "values": {"net_doping_per_cm3": [1e+18, 1e+19, 1e+20, 1e+21], "seebeck_coefficient_microvolt_per_K": {"300 K": [-505, -309, -132, -34], "600 K": [-595, -398, -208, -67], "900 K": [-649, -451, -257, -96]}, "seebeck_coefficient_with_scattering_by_density_of_states_microvolt_per_K": {"300 K": [-456, -262, -97, -20], "600 K": [-547, -350, -165, -41], "900 K": [-600, -402, -211, -62]}, "seebeck_coefficient_by_axis_microvolt_per_K": {"a": {"300 K": [-505, -309, -132, -34], "600 K": [-596, -398, -208, -68], "900 K": [-650, -452, -258, -98]}, "c": {"300 K": [-504, -308, -131, -34], "600 K": [-594, -397, -207, -65], "900 K": [-647, -449, -255, -91]}}, "conductivity_over_relaxation_time_1e18_per_ohm_m_s": {"300 K": [0.063, 0.63, 6.2, 57], "600 K": [0.062, 0.62, 6.1, 57], "900 K": [0.06, 0.6, 6.0, 56]}, "conductivity_over_relaxation_time_by_axis_1e18_per_ohm_m_s": {"a": {"300 K": [0.068, 0.68, 6.8, 63], "600 K": [0.067, 0.67, 6.6, 62], "900 K": [0.066, 0.66, 6.5, 62]}, "c": {"300 K": [0.053, 0.53, 5.2, 47], "600 K": [0.051, 0.51, 5.1, 46], "900 K": [0.05, 0.5, 4.9, 45]}}, "fermi_level_above_the_conduction_band_bottom_eV": {"300 K": [-0.09, -0.02, 0.06, 0.31], "600 K": [-0.23, -0.11, 0.03, 0.31], "900 K": [-0.39, -0.21, -0.02, 0.29]}, "conductivity_mass_in_electron_masses": {"300 K": [0.45, 0.45, 0.45, 0.49], "600 K": [0.46, 0.46, 0.46, 0.49], "900 K": [0.47, 0.47, 0.47, 0.5]}, "seebeck_mass_in_electron_masses": {"300 K": [1.1, 1.1, 1.1, 1.1], "600 K": [1.1, 1.1, 1.1, 1.1], "900 K": [1.1, 1.1, 1.1, 1.1]}, "highest_power_factor_over_relaxation_time_1e10_W_per_m_K2_s": {"300 K": 11, "600 K": 30, "900 K": 55}, "doping_at_that_power_factor_per_cm3": {"300 K": 1e+20, "600 K": 3e+20, "900 K": 5e+20}, "seebeck_coefficient_at_that_power_factor_microvolt_per_K": {"300 K": -129, "600 K": -131, "900 K": -132}, "gap_of_these_bands_eV": 3.0}, "ground_state": {"method": "r²SCAN+rVV10", "program": "our DFT code", "energy_above_hull_meV_per_atom": 0, "magnetic_order_without_4f_moments": "none"}, "notes_on_the_results": {"notes": ["The bands are r²SCAN's, corrected by a fit to HSE06's own levels at 56 k-points. Near the edges the fit misses a point that is left out of it by about 1 meV, on average.", "The bands have a gap of 3.00 eV, against a gap of 2.46 eV in r²SCAN. The 4f electrons of Tm are held in the core. That leaves out their moments, which would scatter the carriers, and their levels, which may lie in the gap and trap them.", "Within 0.3 eV of their bottom, the conduction bands have minima at the zone-boundary point k = (0, 0.5, 1) (3 valleys). Here k is in the reciprocal axes of the conventional cell. Valleys with a barrier of under 15 meV between them count as one.", "These bands leave out spin–orbit coupling, which our DFT code can't give with the PAW files that we made to hold 4f in the core. It would change the coefficient wherever it splits or moves a band's edge. In VASP's r²SCAN, the bands have a gap of 2.41 eV with it, and a gap of 2.47 eV without."]}, "run_times": {"this_property": ["Our DFT code, r²SCAN single point, 2 runs (4 atoms): 5 s (100 k-points) and 6 s (392 k-points) on 4 vCPUs (AMD EPYC).", "Our DFT code, r²SCAN single point with band energies, 7 runs (4 atoms, 100 k-points): from 5 s (bands at 5 k-points) to 12 s (bands at 153 k-points) on 4 vCPUs (AMD EPYC), summing to 54 s.", "Gaussian-process model of a hybrid's correction to the bands, 3 runs: 1 s each on 4 vCPUs (Intel Xeon), summing to 3 s.", "Our DFT code, HSE06 single point with band energies, 2 runs (4 atoms, 49 k-points, light settings): 62 s (bands at 20 k-points) and 86 s (bands at 28 k-points) on 16 vCPUs (AMD EPYC).", "BoltzTraP2, band interpolation and Boltzmann transport (4 atoms, 5 bands, 272 irreducible k-points): 5 s on 4 vCPUs (Intel Xeon).", "BoltzTraP2, band interpolation and search for valleys (4 atoms, 5 bands, 272 irreducible k-points): 3 s on 4 vCPUs (Intel Xeon).", "Together these used 45 vCPU-minutes."]}}